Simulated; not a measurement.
{"material": "amorphous ZnSnO₃", "defect": "Zr in place of Sn", "method": "These results are calculated by density functional theory, in the hybrid HSE06 unless a key names another functional. The film is modelled by 6 periodic cells, with no surface, which were chosen from 8 for a low energy and a wide gap. First the learned potential PET-MAD-S 1.6 quenched them from the melt at about 60 K/ps, with springs to keep hot anions from pairing. r²SCAN then aged each by keeping whichever of over 100 local disturbances lowered it, and r²SCAN+rVV10 relaxed it to zero stress. Plain r²SCAN then relaxed its atoms once more. Each site is a random Sn atom of a cell. The film only relaxes about the defect, and isn't melted or annealed with it, so an impurity that was there during growth may be bonded otherwise. Our plane-wave PAW DFT code relaxed each charge at fixed volume and spin, first in r²SCAN (500 eV) from distorted starts and from the neighbouring charges' structures, and then in HSE06 (450 eV) from the best of those, at the k-point (¼, ¼, ¼), with Γ too for the band edges. Spin–orbit coupling and zero-point motion are left out. Charged cells have Kumagai and Oba's correction, and vertical levels that of Gake et al., both in our own code, with the film's dielectric constants from perturbation theory in r²SCAN, at Γ in one to three of its cells.", "known_error": "In our tests, mostly on vacancies, H and main-group guests in oxides and nitrides, a site's thermodynamic level in HSE06 moved by 0.05 eV in VASP at the same structures (root mean square), by 0.2 in a cell four times as large, and by 0.2 with 60% more starts, which moved a mean of six sites by 0.1. Most hardly moved, and a few by 1 eV or more. Those starts moved HSE06's vertical levels by 0.4 eV, and formation energies in both HSE06 and r²SCAN by 0.2, apart from two sites in Si₃N₄. Where we compared them, HSE06's gaps of such cells lay from about 1.5 eV under measured ones (SiO₂ and AlN) to about 1 over (Nb₂O₅), so whether a level near an edge is in a real film's gap isn't settled.", "check_against_measurements": "In HSE06, eleven vertical levels in amorphous oxides were 0.9 eV from measured absorption, photoemission and detrapping energies (root mean square), which misses our bar of 0.6, though an absorption also has the attraction that these leave out. The error in a change was 1.2 eV, against 2.1 for predicting none. HSE06's thermodynamic levels in two silicate glasses failed against redox potentials in melts: under 80% of pairs were in order, and changes were worse than predicting none. A melt compensates each charge and these cells don't, and the errors follow the defect's charge, by about 1 eV for each unit.", "definitions": "A level is the Fermi level at which two relaxed charges are equal in energy, whatever barrier lies between them. A vertical level keeps the atoms of its first charge, and has no attraction between electron and hole. Each method's edges are its own highest filled and lowest empty levels of the same cell with nothing added. They can be tail states, and they and the film's own traps can lie on the miscoordinated atoms that a fast quench leaves. U is the level at which a charge gains an electron less that at which it loses one. It is given only at sites where every carrier is on or beside the defect, and the spin on the Zr changes in both steps with no bond between anions made or broken, so its mean needn't be the difference of the mean levels. A carrier counts as spread if under about half of it lies in a sphere of 15 atoms' volume. So small a cell can't hold a shallow, hydrogen-like state. A state with no unpaired electron is spin-restricted. Each method has its own state of each charge, which is the lowest that it found, except that one with a spread carrier has to be 0.7 eV lower to count, and one with a carrier trapped elsewhere 0.5 eV. Charges that weren't tried can be lower, as the film itself can trap further carriers. A bond is any contact within 0.45 Å of the covalent radii's sum that no third atom bridges at over 80°. Formation energies have the Fermi level at the method's own valence edge, and exchange atoms with ω-Zr and grey Sn. They leave out what the glass itself gained, where undoing the defect shows a gain. If the Zr held all the change, its formal valence would be the charge plus 4. An atom's spin or share is that in its Voronoi cell.", "charges_tried": ["+1", "0", "−1"], "site": "1 of 6", "place_angstrom": [4.7, 6.2, 0.04], "bonds_of_the_Sn_that_was_there_in_r2scan": "O at 1.98, O at 2.01, O at 2.01, O at 2.04, O at 2.07 Å", "the_host_cells_atoms_by_number_of_bonds_in_r2scan": {"O": {"2": 1, "3": 37, "4": 25}, "Sn": {"4": 1, "5": 3, "6": 17}, "Zn": {"4": 13, "5": 8}}, "structure_before_relaxing_made_from_the_r2scan_host": {"lattice_angstrom": [[10.799, 0.252, 0.291], [0.252, 10.941, -0.074], [0.291, -0.074, 10.643]], "positions_angstrom": {"O1": [6.51, 0.92, 1.59], "O2": [8.51, 8.46, 8.79], "O3": [3.35, 7.03, 10.05], "O4": [1.83, 7.25, 5.17], "O5": [8.7, 5.5, 8.69], "O6": [9.95, 6.02, 1.6], "O7": [6.91, 10.3, 9.82], "O8": [4.83, 1.74, 10.33], "O9": [7.88, 2.51, 9.58], "O10": [3.38, 1.54, 7.78], "O11": [5.25, 3.6, 7.55], "O12": [9.6, 1.03, 5.96], "O13": [0.93, 9.76, 4.57], "O14": [3.6, 4.59, 0.73], "O15": [1.62, 7.01, 1.68], "O16": [9.94, 3.93, 10.55], "O17": [7.92, 3.6, 6.75], "O18": [5.85, 6.64, 6.92], "O19": [7.98, 9.49, 5.99], "O20": [0.37, 5.46, 3.86], "O21": [3.72, 10.07, 10.21], "O22": [7.04, 3.66, 1.33], "O23": [10.04, 3.41, 4.67], "O24": [1.67, 1.72, 10.28], "O25": [6.2, 4.75, 9.78], "O26": [8.6, 6.66, 6.14], "O27": [9.25, 11.02, 8.39], "O28": [8.6, 8.75, 1.28], "O29": [1.96, 3.29, 6.01], "O30": [10.8, 5.48, 7.01], "O31": [9.49, 2.58, 2.19], "O32": [4.8, 1.53, 5.27], "O33": [3.15, 5.47, 6.84], "O34": [3.21, 10.28, 5.42], "O35": [1.3, 3.38, 1.96], "O36": [5.71, 9.14, 1.21], "O37": [1.4, 10.39, 7.95], "O38": [10.59, 8.8, 6.87], "O39": [5.91, 4.59, 4.98], "O40": [3.18, 5.03, 4.1], "O41": [9.2, 10.91, 3.46], "O42": [5.79, 10.15, 3.89], "O43": [6.98, 7.64, 3.64], "O44": [5.98, 7.48, 9.57], "O45": [0.38, 8.91, 0.02], "O46": [1.98, 4.32, 9.0], "O47": [11.11, 6.68, 9.24], "O48": [5.64, 9.64, 7.41], "O49": [2.97, 8.11, 7.64], "O50": [1.06, 10.74, 1.96], "O51": [4.67, 7.82, 4.86], "O52": [1.94, 1.51, 4.16], "O53": [9.42, 0.45, 0.53], "O54": [4.78, 3.0, 2.86], "O55": [8.41, 5.19, 3.49], "O56": [4.76, 6.61, 2.02], "O57": [3.22, 8.94, 2.57], "O58": [7.09, 2.25, 4.18], "O59": [9.94, 8.42, 3.5], "O60": [6.85, 1.24, 7.35], "O61": [3.83, 0.55, 2.27], "O62": [10.58, 2.77, 7.88], "O63": [7.37, 6.58, 0.84], "Sn64": [2.48, 10.59, 3.38], "Sn65": [10.82, 4.52, 8.84], "Sn66": [9.68, 7.17, 7.73], "Sn67": [8.8, 1.93, 7.72], "Sn68": [8.12, 4.8, 10.51], "Sn69": [9.74, 9.96, 5.19], "Sn70": [7.51, 10.16, 7.87], "Sn71": [2.51, 0.41, 9.1], "Sn72": [6.2, 2.79, 5.97], "Sn73": [8.1, 1.92, 0.8], "Sn74": [10.1, 9.98, 1.9], "Sn75": [10.3, 4.42, 2.87], "Sn76": [1.59, 5.22, 5.44], "Sn77": [5.09, 10.94, 0.46], "Sn78": [5.5, 1.13, 3.38], "Sn79": [1.82, 8.97, 6.3], "Sn80": [7.45, 8.41, 10.55], "Sn81": [5.17, 8.38, 2.98], "Sn82": [8.53, 7.08, 2.59], "Sn83": [4.56, 5.96, 5.49], "Zn84": [5.11, 9.93, 5.66], "Zn85": [2.45, 8.61, 0.64], "Zn86": [6.69, 4.13, 3.25], "Zn87": [0.41, 2.14, 5.58], "Zn88": [4.82, 8.05, 8.12], "Zn89": [9.0, 1.83, 4.1], "Zn90": [2.35, 6.45, 8.49], "Zn91": [0.93, 7.38, 3.45], "Zn92": [10.67, 10.22, 9.44], "Zn93": [3.22, 3.55, 7.62], "Zn94": [0.45, 1.55, 1.29], "Zn95": [11.11, 7.16, 0.51], "Zn96": [2.97, 1.35, 5.91], "Zn97": [5.0, 3.22, 0.96], "Zn98": [6.78, 5.19, 7.82], "Zn99": [5.9, 2.32, 8.89], "Zn100": [7.08, 7.7, 5.61], "Zn101": [2.95, 5.79, 2.3], "Zn102": [2.87, 3.06, 3.32], "Zn103": [9.0, 4.88, 5.54], "Zn104": [2.08, 3.57, 0.09], "Zr105": [4.7, 6.2, 0.04]}}, "gap_in_hse06_ev": 2.4, "gap_in_r2scan_ev": 1.2, "levels": [{"charges": "+1/0", "above_valence_edge_in_hse06_ev": 0.49, "below_conduction_edge_in_hse06_ev": 1.91, "above_valence_edge_in_r2scan_ev": -0.12, "notes_on_hse06": ["Here the spin changes on the atoms beside the Zr, and hardly on the Zr itself."]}, {"charges": "0/−1", "above_valence_edge_in_hse06_ev": null, "below_conduction_edge_in_hse06_ev": null, "notes_on_hse06": ["Here there is no value, as a carrier is spread over the cell at charge −1."]}], "vertical_levels": [{"from_charge": "+1", "to_charge": "0", "above_valence_edge_in_hse06_ev": 1.91, "below_conduction_edge_in_hse06_ev": 0.49}], "states_in_hse06": [{"charge": "+1", "unpaired_electrons": 1, "carriers": "on or beside the defect", "lowest_of_the_charges_tried_at_fermi_levels": "below 0.49 eV", "formation_energy_in_r2scan_ev": -5.31, "correction_included_in_hse06_ev": 0.12, "bonds_of_the_added_Zr": "O at 1.99, O at 2.00, O at 2.07, O at 2.08, O at 2.15, O at 2.40 Å", "atoms_with_most_spin": [{"atom": "O3", "spin": 0.76, "from_the_added_atom_angstrom": 2.1, "bonds": "Zn at 2.09, Zn at 2.14, Zr at 2.15 Å"}, {"atom": "O15", "spin": 0.16, "from_the_added_atom_angstrom": 3.6, "bonds": "Zn at 1.92, Zn at 1.98, Zn at 2.03, Zn at 2.12 Å"}], "other_minima": [{"uncorrected_energy_over_this_in_hse06_ev": -0.17, "unpaired_electrons": 1, "carriers": "some trapped elsewhere in the film"}, {"uncorrected_energy_over_this_in_hse06_ev": -0.14, "unpaired_electrons": 1, "carriers": "some trapped elsewhere in the film"}], "unpaired_electrons_tried_in_either_method": [1], "starts": {"HSE06": 3, "r²SCAN": 15}, "largest_force_ev_per_angstrom": 0.028, "relaxed_positions_of_atoms_that_moved_over_0.15_angstrom": {"O3": [3.36, 7.03, 10.22], "O15": [1.65, 6.94, 1.55], "O44": [5.8, 7.54, 9.59], "O63": [7.2, 6.55, 0.78], "Zn84": [5.13, 10.16, 5.68], "Zn85": [2.36, 8.76, 0.72], "Zn88": [4.88, 8.01, 7.94], "Zr105": [4.91, 6.18, 0.2]}}, {"charge": "0", "unpaired_electrons": 0, "lowest_of_the_charges_tried_at_fermi_levels": "above 0.49 eV", "formation_energy_in_r2scan_ev": -5.43, "bonds_of_the_added_Zr": "O at 1.96, O at 2.01, O at 2.04, O at 2.11, O at 2.12, O at 2.60 Å", "unpaired_electrons_tried_in_either_method": [0], "starts": {"HSE06": 2, "r²SCAN": 8}, "largest_force_ev_per_angstrom": 0.012}, {"charge": "−1", "unpaired_electrons": 1, "carriers": "some spread over the cell", "bonds_of_the_added_Zr": "O at 1.96, O at 2.01, O at 2.04, O at 2.10, O at 2.12, O at 2.58 Å", "atoms_with_most_spin": [{"atom": "Sn73", "spin": 0.04, "from_the_added_atom_angstrom": 5.5, "bonds": "O at 1.99, O at 2.03, O at 2.04, O at 2.06, O at 2.12 Å"}], "unpaired_electrons_tried_in_either_method": [1], "starts": {"HSE06": 2, "r²SCAN": 8}, "largest_force_ev_per_angstrom": 0.022}]}